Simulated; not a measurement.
{"formula": "C16H32N2O9", "space_group": "C2", "property": "effective masses", "method": {"name": "r²SCAN+rVV10 without spin–orbit coupling or phonons, as the bare bands' conductivity masses, averaged over each edge's carriers at 300 K", "program": "The DFT code and BoltzTraP2 26.3.1"}, "notes": ["A carrier's mass is the harmonic mean over directions.", "The distance to the next band is the least at one k-point, among the states within 0.1 eV of the edge.", "Coordinates of k are in the reciprocal axes of the conventional cell.", "The remaining notes are on the crystal's structure and ground state.", "In a crystal of molecules, the gap in r²SCAN+rVV10 was typically 35 to 45% narrower than by G₀W₀ in our tests."], "structure": {"cell": {"a": 12.199, "b": 7.221, "c": 9.414, "beta": 94.18}, "sites": [["C", "4c", 0.0188, 0, 0.2016], ["C", "4c", 0.0562, 0.3655, 0.3364], ["C", "4c", 0.115, 0.1198, 0.1652], ["C", "4c", 0.1201, 0.5338, 0.3922], ["C", "4c", 0.1999, 0.723, 0.8035], ["C", "4c", 0.2271, 0.0585, 0.2316], ["C", "4c", 0.2254, 0.3879, 0.2201], ["C", "4c", 0.2376, 0.4762, 0.3687], ["H", "4c", 0.0313, 0.3914, 0.689], ["H", "4c", 0.0241, 0.8712, 0.1404], ["H", "4c", 0.0379, 0.4351, 0.0759], ["H", "4c", 0.0478, 1.0132, 0.6182], ["H", "4c", 0.0584, 0.0675, 0.836], ["H", "4c", 0.0657, 0.2535, 0.414], ["H", "4c", 0.0983, 0.6583, 0.3302], ["H", "4c", 0.1074, 0.564, 0.5033], ["H", "4c", 0.1183, 0.1124, 0.0489], ["H", "4c", 0.1098, 0.639, 0.9591], ["H", "4c", 0.1238, 0.7294, 0.7344], ["H", "4c", 0.2045, 0.2154, 0.6907], ["H", "4c", 0.2224, 0.0508, 0.3472], ["H", "4c", 0.2308, 0.8489, 0.0919], ["H", "4c", 0.2379, 0.4946, 0.1399], ["H", "4c", 0.2347, 0.8716, 0.5522], ["O", "2a", 0, 0.5183, 0], ["O", "4c", 0.0181, 0.9562, 0.3481], ["O", "4c", 0.1752, 0.719, 0.9487], ["O", "4c", 0.1834, 0.1202, 0.6187], ["O", "4c", 0.2347, 0.3852, 0.8145], ["N", "4c", 0.1092, 0.3179, 0.2032]], "relaxed_in": "r²SCAN+rVV10", "starting_structure": "a measured one from the Crystallography Open Database"}, "values": {"electron_mass_mₑ": 3.1, "electron_masses_by_direction_mₑ": {"along b": 2.0, "at 25° from [10−1]": 2.5, "at 10° from [101]": 12}, "electron_density_of_states_mass_mₑ": 4.1, "effective_density_of_conduction_states_at_300_K_per_cm3": 2.1e+20, "conduction_bottom_at": "zone-boundary point k = (1, 0, 0)", "distance_to_the_next_conduction_band_eV": 0.34, "hole_mass_mₑ": 6.6, "hole_masses_by_direction_mₑ": {"at 7° from the normal to the ab plane": 3.3, "at 7° from a": 9.5, "along b": 21}, "hole_density_of_states_mass_mₑ": 6.0, "effective_density_of_valence_states_at_300_K_per_cm3": 3.7e+20, "valence_top_at": "Γ", "distance_to_the_next_valence_band_eV": 0.11}, "ground_state": {"method": "r²SCAN+rVV10", "program": "dft", "energy_above_hull_meV_per_atom": 165, "magnetic_order": "none"}, "notes_on_the_results": {"on_the_method": {"known_error": "We have no test on crystals of molecules or on bands as narrow as its electrons' and holes', whose masses depend strongly on the functional, and whose real carriers often hop as small polarons."}}, "run_times": {"this_property": ["r²SCAN+rVV10 single point with band energies, 5 runs (59 atoms, 30 k-points): from 55 s (bands at 91 k-points) to 2.1 min (bands at 320 k-points) on 16 vCPUs (Intel Xeon), summing to 8.2 min.", "BoltzTraP2, band interpolation and Boltzmann transport (59 atoms, 4 bands, 388 irreducible k-points): 4 s on 4 vCPUs (AMD EPYC).", "Together these used 2.2 vCPU-hours."]}}